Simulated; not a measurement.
{"formula": "CeYO2S", "space_group": "P3m1", "property": "magnetic ground state among collinear orders", "method": {"name": "r²SCAN", "program": "dft", "known_error": "On compounds of Ce, Yb and the actinides in our tests, it told rightly whether a magnet has a net moment or is an antiferromagnet in 29 of 41, and gave moments to 30 of 43 that have no magnetic order. Its competing phases and elements may have used any of our builds. Put on one zero, their energies agreed within 0.13 meV per atom in nine of ten, but about one magnetic run in fifty ended in another state."}, "notes": ["The moments are spins alone, and a site's is that within a sphere whose radius is about 0.4 of its atom's shortest bond.", "r²SCAN leaves the 4f electron of trivalent Ce at the Fermi level, which can make an insulator a metal. A partly filled 4f shell has several states in r²SCAN, and a calculation can end in one that is up to 0.1 eV per atom above the lowest.", "Beside the open 4f shell of trivalent Ce, Eu or Yb, the gap in r²SCAN usually opens at the 4f levels, and was 4 to 8 times too narrow in our tests on five oxides.", "The moment on Ce is the spin alone, without the orbital moment, which opposes the spin and is usually larger."], "caution": "Some of these results are doubtful; see the notes after them.", "values": {"magnetic_order": "ferromagnetic", "kind_of_order_is_decided_in_this_method": false, "net_moment_μB_per_formula_unit": 1.0, "magnetisation_T": 0.13, "site_moments_μB": {"Ce": 0.9}, "list_of_orders": [{"order": "parallel spins", "energy_meV_per_magnetic_atom": 0}, {"order": "spins opposed in none of the Ce–Ce pairs at 3.90 Å and 1/4 at 6.75 Å", "energy_meV_per_magnetic_atom": 0.3}, {"order": "spins opposed in 2/3 of the Ce–Ce pairs at 3.90 Å and half at 6.75 Å", "energy_meV_per_magnetic_atom": 1.5}, {"order": "spins opposed in 2/3 of the Ce–Ce pairs at 3.90 Å and 1/4 at 6.75 Å", "energy_meV_per_magnetic_atom": 2.0}]}, "structure": {"cell": {"a": 3.897, "c": 6.74}, "sites": [["Ce", "1a", 0, 0, 0], ["Y", "1b", "1/3", "2/3", 0.4357], ["O", "1a", 0, 0, 0.3562], ["O", "1b", "1/3", "2/3", 0.0993], ["S", "1c", "2/3", "1/3", 0.7093]], "relaxed_in": "r²SCAN", "starting_structure": "a calculated one from the Open Quantum Materials Database"}, "ground_state": {"method": "r²SCAN", "program": "dft", "energy_above_hull_meV_per_atom": 22}, "notes_on_the_results": {"notes": ["By their coarse meshes of k-points, the list's energies can be several meV off.", "The magnetic order is undecided, since the lowest states are too close to rank with confidence. One of them has opposed spins and no net moment, and the values are for another.", "This is the lowest state found from seven collinear starts. The list's distances and energies, per Ce, are from rougher runs with fewer k-points, on the structure relaxed from parallel spins. With the full k-points, and relaxed only where that promised a gain, the best other state lies 0.3 meV per Ce higher. The gap depends on the order: in r²SCAN and on the same k-points, another state, with opposed spins and no net moment, has a gap that is 0.07 eV wider. In the rougher runs, an opposed order at +2.3 meV per Ce has a gap in r²SCAN that is 0.19 eV wider than parallel spins'. The list leaves out further states, from +2.3 up."]}}